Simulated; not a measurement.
{"formula": "PtSe2", "space_group": "P-3m1", "property": "core-level binding energy in X-ray photoemission", "of": {"line": "Se 3d5/2"}, "method": {"name": "HSE06 without the valence electrons' spin–orbit coupling, with a core electron lifted to the Fermi level on one atom in a supercell of 36 atoms, and the valence electrons relaxed (ΔSCF)", "program": "dft", "known_error": "In our tests without moments, this calculation in HSE06 put 15 measured lines of elements past Ti too low by 0.4 to 2.8 eV, so only differences between one element's crystals should be set against measurements."}, "notes": ["The energies are the calculation's own, with no measured line to set their scale. In the supercell, the DFT code's search for a lower state of the electrons was off. Satellites, vibrations and surfaces are left out."], "caution": "The crystal's structure or ground state is in some doubt; see the notes after the results.", "values": {"binding_energy_from_the_fermi_level_eV": 54.05, "counted_from": "the Fermi level"}, "structure": {"cell": {"a": 3.729, "c": 5.27}, "sites": [["Pt", "1a", 0, 0, 0], ["Se", "2d", "1/3", "2/3", 0.2465]], "relaxed_in": "r²SCAN+rVV10", "starting_structure": "a calculated one from the Open Quantum Materials Database"}, "ground_state": {"method": "r²SCAN+rVV10", "program": "dft", "energy_above_hull_meV_per_atom": 0, "magnetic_order": "none"}, "notes_on_the_results": {"notes": ["The same calculation in plain r²SCAN gives 54.85 eV. Part of that difference is the core's own, and alike in all of the element's crystals.", "The remaining notes are on the crystal's structure and ground state.", "The crystal's relaxation moved far from the starting structure.", "The crystal's relaxation began in space group C2/m with 3 atoms in the primitive cell, and ended within 0.03 Å of the higher symmetry of space group P-3m1."]}, "run_times": {"this_property": ["HSE06 single point (3 atoms, 432 k-points): 22 s on 16 vCPUs (AMD EPYC).", "HSE06 ΔSCF core-level binding energy from a ground state and a spin-polarised core-hole run (36 atoms, 36 k-points): 75 min on 32 vCPUs (AMD EPYC).", "r²SCAN+rVV10 single point (3 atoms, 432 k-points): 11 s on 4 vCPUs (AMD EPYC).", "r²SCAN single point (3 atoms, 432 k-points): 11 s on 4 vCPUs (AMD EPYC).", "r²SCAN ΔSCF core-level binding energy from a ground state and a spin-polarised core-hole run (36 atoms, 36 k-points): 4.9 min on 16 vCPUs (AMD EPYC).", "Together these used 41 vCPU-hours."]}}